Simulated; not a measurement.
{"formula": "V3Ru4Cu", "space_group": "R-3m", "property": "relaxed structure and formation energy", "method": {"name": "r²SCAN", "program": "dft", "known_error": "On alloys and other crystals with few anions or none in our tests, it missed measured formation enthalpies by 0.05 eV per atom and volumes by 1.5% on average. Its competing phases and elements may have used one too. Put on one zero, their energies agreed within 0.13 meV per atom in nine of ten, but about one magnetic run in fifty ended in another state."}, "notes": ["A learned potential took the relaxation's first steps, and DFT finished it. No distortion of lower symmetry was looked for, except any that an order of spins or orbitals brings, so the crystal may be unstable against one.", "The hull is built from a list of measured and predicted phases of these elements, in the same method. Most of those were relaxed by a learned potential and then loosely by DFT, which in a few left the potential's cell as it was.", "In our tests the cohesive energies of 22 transition metals missed by 0.4 eV per atom on average, and a compound carries its elements' errors in proportion.", "The states at the Fermi level are averaged over about 0.1 eV.", "A label such as V1 counts that element's sites, in the structure's order.", "The formation energy is relative to bcc V, hcp Ru and fcc Cu.", "Our list of phases has no other structure of this formula, so none was compared."], "values": {"formation_energy_eV_per_atom": -0.295, "energy_above_hull_meV_per_atom": 0, "cohesive_energy_eV_per_atom": 5.68, "band_gap_eV": 0.0, "states_at_fermi_level_per_eV_per_atom": 0.29, "unenhanced_sommerfeld_coefficient_mJ_per_K2_per_mol_of_atoms": 0.67, "density_g_per_cm3": 9.81, "volume_Å3_per_atom": 13.13, "magnetic_order": "none", "dimensions_of_bonding": 3, "is_polar": false, "nearest_neighbours_Å": {"V–Ru": 2.46, "Ru–Cu": 2.61}, "neighbours": {"V1": "8 Ru (2 at 2.46 and 6 at 2.55 Å) and 6 V at 3.05 Å", "V2": "8 Ru at 2.50 to 2.65 Å, 3 Cu at 2.90 Å and 3 V at 3.05 Å", "Ru1": "5 V (1 at 2.46, 3 at 2.50 and 1 at 2.55 Å), 3 Cu at 2.61 Å and 6 Ru (3 at 2.96 and 3 at 3.10 Å)", "Ru2": "7 V (3 at 2.55, 1 at 2.62 and 3 at 2.65 Å), 1 Cu at 2.66 Å and 6 Ru (3 at 2.88 and 3 at 2.96 Å)", "Cu": "8 Ru (6 at 2.61 and 2 at 2.66 Å) and 6 V at 2.90 Å"}, "lowest_mixture_of_other_formulas": [{"formula": "V3Ru5", "space_group": "Pbam", "share_of_atoms": 0.688, "formation_energy_eV_per_atom": -0.29, "structure_is_by_analogy": true}, {"formula": "V5Ru3", "space_group": "Cmmm", "share_of_atoms": 0.188, "formation_energy_eV_per_atom": -0.367, "structure_is_from": "Alexandria"}, {"formula": "Cu", "share_of_atoms": 0.125}], "energy_above_that_mixture_meV_per_atom": -26}, "structure": {"cell": {"a": 4.204, "c": 20.59}, "sites": [["V", "3a", 0, 0, 0], ["V", "6c", 0, 0, 0.2436], ["Ru", "6c", 0, 0, 0.1197], ["Ru", "6c", 0, 0, 0.371], ["Cu", "3b", 0, 0, 0.5]], "relaxed_in": "r²SCAN", "before_relaxation": {"source": "a guess, made by putting other elements into another crystal's structure, and relaxing or resizing it with learned potentials", "space_group": "R-3m", "cell": {"a": 4.209, "c": 20.577}, "sites": [["V", "3a", 0, 0, 0], ["V", "6c", 0, 0, 0.2446], ["Ru", "6c", 0, 0, 0.1207], ["Ru", "6c", 0, 0, 0.3713], ["Cu", "3b", 0, 0, 0.5]]}}, "notes_on_the_results": {"notes": ["The relaxed crystal is itself among the listed phases, one built by analogy with a form of V₃Ru₄Si.", "No lower state came from starting with parallel spins.", "It has no gap, as the valence and conduction bands overlap, by at least 0.56 eV."]}, "run_times": {"relaxation_and_ground_state": ["The learned potential PET-OMat, first guess at the structure, which DFT may not use (8 atoms): 10 s on 4 vCPUs (AMD EPYC).", "r²SCAN single point, 5 runs (8 atoms): from 10 s (500 k-points, light settings) to 23 s (500 k-points, spin-polarised, light settings) on 4 vCPUs (AMD EPYC), summing to 76 s.", "r²SCAN relaxation (8 atoms, 392 k-points, 5 steps): 21 s on 4 vCPUs (AMD EPYC).", "r²SCAN single point with band energies, 2 runs (8 atoms, 500 k-points): 12 s (bands at 13 k-points) and 26 s (bands at 213 k-points) on 4 vCPUs.", "r²SCAN single point with band energies (8 atoms, 500 k-points, bands at 665 k-points): 14 s on 16 vCPUs (AMD EPYC).", "Together these used 13 vCPU-minutes."]}}